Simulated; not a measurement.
{"formula": "RbMgCd3Sb3", "space_group": "Pmm2", "property": "refractive index and optical absorption", "method": {"name": "r²SCAN with spin–orbit coupling, by independent particles, with the shift that would give HSE06's gap without the coupling, and without excitons, local fields or phonons", "program": "dft"}, "notes": ["Optical spectrum by independent particles, in the DFT code with r²SCAN and spin–orbit coupling, on the structure that r²SCAN+rVV10 relaxed, without excitons, local fields or phonons. Each transition is smeared by 0.1 eV, which limits how well an onset is placed.", "The remaining notes are on the crystal's structure and ground state.", "The ground state's two gaps alone don't show whether spin–orbit coupling has inverted the bands.", "With spin–orbit coupling a gap in r²SCAN+rVV10 is usually too narrow, unless the bands are inverted, so it needn't be nearer the real one than the gap without."], "caution": "Some of these results are doubtful; see the notes after them.", "structure": {"cell": {"a": 4.67, "b": 4.684, "c": 11.249}, "sites": [["Rb", "1a", 0, 0, 0], ["Mg", "1c", 0.5, 0, 0.3329], ["Cd", "1b", 0, 0.5, 0.3318], ["Cd", "1b", 0, 0.5, 0.6656], ["Cd", "1c", 0.5, 0, 0.6641], ["Sb", "1a", 0, 0, 0.4951], ["Sb", "1d", 0.5, 0.5, 0.1881], ["Sb", "1d", 0.5, 0.5, 0.8125]], "relaxed_in": "r²SCAN+rVV10", "starting_structure": "a calculated one from the Open Quantum Materials Database"}, "values": {"refractive_index_at_589_nm": null, "onset_of_direct_absorption_at_1_per_μm_eV": null}, "ground_state": {"method": "r²SCAN+rVV10", "program": "dft", "energy_above_hull_meV_per_atom": 5, "magnetic_order": "none"}, "notes_on_the_results": {"notes": ["Since the unshifted direct gap with the coupling is so narrow, none of the figures in these notes is given as a value.", "Every transition is moved up by 0.22 eV, which without the coupling would make the least direct gap 0.49 eV, as in HSE06. The coupling narrows r²SCAN's least direct gap by 0.16 eV, to 0.11 eV, which the shift makes 0.33 eV. It narrows r²SCAN's band gap by 0.16 eV, and the same change turns the 0.49 eV in HSE06 into 0.33 eV.", "Averaged over polarisations, absorption reaches 1 per μm (10⁴ cm⁻¹) at 1.21 eV, which is 0.88 eV above the band gap of 0.33 eV, and 10 per μm at 1.83 eV. At 589 nm (2.10 eV) it is 19 per μm. Direct absorption that is under 1 per μm, but can still matter in a thick piece, begins at the least direct gap of 0.33 eV.", "Some polarisation reaches 1 per μm at 1.17 eV, and at 1.35 eV all of them do, a spread of 0.18 eV. By axis, it is first reached at 1.35 eV along a, 1.18 eV along b and 1.17 eV along c.", "Up to 7 eV, the mean ε₂, smoothed by 0.1 eV, has a peak of 19 at 3.9 eV.", "With the ions held, the mean permittivity is 12.31 in the static limit, for a long-wave index of 3.51 and a birefringence of 0.154. At 589 nm the mean refractive index is 4.37 (4.41 along a, 4.24 along b and 4.46 along c), with a birefringence of 0.220. That photon's energy lies above the direct gap, so the index there is the real part of a complex one, and can change fast with the wavelength. The mean index rises by 0.0886 from 656 to 486 nm, for an Abbe number of 38.0, which doesn't count, since the crystal absorbs at or near those wavelengths.", "Sunlight (AM1.5G) offers 68.4 mA/cm² above the band gap of 0.33 eV, of which a film 500 nm thick on a mirror, with no reflection at its front, absorbs 46.6. With only the radiative loss of a perfect absorber with that gap, the film's efficiency would be 4.0%.", "Without the coupling, by the same functional and shift, absorption would reach 1 per μm at 1.36 eV, which is 0.87 eV above its band gap of 0.49 eV; the spread between polarisations would be 0.19 eV; at 589 nm the absorption would be 19 per μm and the index 4.49; the film's efficiency would be 8.6%.", "The shift exceeds the unshifted direct gap with the coupling, so the strength of the absorption near the edge is uncertain. The coupling could be strong enough here to have inverted the bands, which this crystal's symmetry wouldn't show. If it has, this isn't an ordinary insulator's spectrum. With the coupling the unshifted direct gap is under 0.15 eV. In this sum one k-point at so narrow a gap stands for its whole cell of the mesh, or is missed, so the absorption near the edge and the permittivity can be out several times over.", "The remaining notes are on the crystal's structure and ground state.", "In r²SCAN+rVV10, a gap as narrow as this crystal's is often half the real one, or less."], "on_the_method": {"known_error": "Our tests don't cover a spectrum that fails its checks."}}, "run_times": {"this_property": ["r²SCAN single point, 2 runs (8 atoms): 4 s (36 k-points) and 8 s (168 k-points) on 4 vCPUs (AMD EPYC).", "r²SCAN single point with band energies (8 atoms, 100 k-points, bands at 118 k-points): 14 s on 16 vCPUs (Intel Xeon).", "r²SCAN single point with band energies, 2 runs (8 atoms, 100 k-points): 6 s (bands at 4 k-points) and 8 s (bands at 22 k-points) on 4 vCPUs (AMD EPYC).", "HSE06 single point with band energies, 2 runs (8 atoms, 64 k-points): 28 s (bands at 1 k-point) and 32 s (bands at 4 k-points) on 16 vCPUs (Intel Xeon).", "r²SCAN+SOC single point with band energies (8 atoms, 60 k-points, with a search for the band edges over many further k-points): 13 s on 16 vCPUs (Intel Xeon).", "r²SCAN+SOC ground state and band symmetries (8 atoms, 144 k-points): 2.3 min on 16 vCPUs (Intel Xeon).", "r²SCAN+SOC single point with independent-particle optics (8 atoms, 147 k-points, 3,969-point k-mesh for the optics, 212 bands): 9.3 min on 16 vCPUs (AMD EPYC).", "r²SCAN single point with independent-particle optics (8 atoms, 147 k-points, 3,969-point k-mesh for the optics, 106 bands): 2.4 min on 16 vCPUs (Intel Xeon).", "r²SCAN single point with independent-particle optics (8 atoms, 128 k-points, 106 bands, k·p interpolation between the k-points): 41 s on 4 vCPUs (AMD EPYC).", "Together these used 4.2 vCPU-hours."]}}